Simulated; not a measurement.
{"molecule": "GeCl2(NCMe)", "what": "The cross section and rate for the ionisation of (acetonitrile)dichlorogermanium by electrons, with its polarisability, in the gas", "formula": "C2H3Cl2GeN", "ligands": {"NCMe": "acetonitrile"}, "about": "Each species is calculated as one molecule in vacuum, in its lowest form found. Molecules are chosen to fill series, and some have never been made.", "series": ["The ions of MCl2(NCMe), in the gas", "The ions of GeCl2L (L neutral), in the gas"], "method": {"structure": "The lowest form found of the neutral, a singlet, from starts that the learned potential OrbMol-v2 proposed. It was relaxed in ωB97X-D3(BJ), in PySCF.", "cross_section": "The binary-encounter-Bethe (BEB) model of Kim and Rudd (Phys. Rev. A 50, 3954), a formula with no fitted constant, on the binding and kinetic energies of Hartree–Fock orbitals from PySCF 2.15.1. Those are in def2-TZVP. The level with the largest share (94%) of the orbital that ωB97X-D3(BJ)'s ion lacks is moved to ωB97M-V's vertical ionisation energy, as is any that lies above that, and the others keep Hartree–Fock's energies, which are often too deep. The rates depend strongly on those levels, so they're rougher than the peak. It's the total over all the ions that a collision gives, but leaves out excitation followed by autoionisation. Orbitals of like energies are listed together. Atoms beyond Ne have that basis uncontracted, and SBKJC core potentials, after Huo and Kim (Chem. Phys. Lett. 319, 576). Ionisation from those cores is left out.", "on_G₀W₀'s_levels": "The same sum, on ωB97X-D3(BJ)'s orbitals in that basis, with their binding energies from PySCF's G₀W₀ (density-fitted, by analytic continuation), and with no level moved. Each estimates a band of the photoelectron spectrum, without spin–orbit coupling, though beyond about 20 eV a real band often breaks up into satellites. Levels that DFT puts deeper than 40 eV only keep DFT's energies, and are marked so. A level's make-up is Löwdin's, in the free atoms' orbitals.", "dipole_and_polarisability": "ωB97M-V without its VV10 term, in PySCF, with all electrons in x2c-TZVPPall and diffuse functions. The polarisability is the electronic part alone, from the dipole in small static fields."}, "checks_against_measurements": ["On 13 measured peak cross sections of main-group molecules (etchants, CO2 and halides of Si, Ga, Ge and Sn), BEB on Hartree–Fock's levels is off by a mean of 1.54 Å² (20.6%), and it misses the limits that were set beforehand (20% in values, 50% in their differences, and 85% of those with the right sign). Its mean signed error is -9.8%, and its largest is 3.71 Å². Its differences between related molecules are 38% off, and 10 of the 11 that are clearly not zero have the right sign. On those 13, BEB on G₀W₀'s levels is off by 22.7%, and misses the limits too. On 7 more (alcohols, oxides of nitrogen and C2H2), which are too few to judge, the two are off by 12.5% and 20.6%, or 16.1% and 19.5% with a rough value for SiMe4.", "The rates, and the cross sections away from the peak, aren't checked.", "On 240 measured photoelectron bands up to 20 eV, of 50 small closed-shell molecules with no metal (matched in order), G₀W₀ is off by a mean of 0.24 eV (1.6%) and at most 1.0 eV, which passes the limit of 3% that was set beforehand. On 58 measured first bands of closed shells, many with heavy atoms, G₀W₀ is off by a mean of 0.15 eV (1.3%) and at most 0.5 eV, which passes the limit of 3% that was set beforehand. Radicals' aren't checked.", "On 16 measured polarisabilities (of hydrides, halides, three metallocenes and OsO4), ωB97M-V is off by a mean of 0.31 Å³ (3.6%), which passes the limit of 6% that was set beforehand, as do its trends. It had no case like this one, so this counts as unchecked."], "vertical_ionisation_energy_eV": {"ωB97M-V": 9.22, "PBE0-D3(BJ)": 9.09, "r²SCAN-D4": 9.02, "B2GP-PLYP-D3(BJ)": 9.2, "CCSD(T)": 9.33}, "Hartree–Fock_orbitals_[binding_eV,kinetic_eV,electrons]": [[9.5, 19.4, 2, "moved to the ionisation energy"], [11.2, 24.3, 2], [11.6, 23.5, 2], [11.9, 24.0, 2], [12.5, 20.4, 2], [13.1, 22.5, 2], [14.2, 36.5, 4], [16.2, 31.5, 2], [18.0, 27.0, 4], [18.7, 31.1, 2], [20.3, 40.2, 2], [28.1, 14.7, 2], [28.8, 13.7, 2], [29.3, 37.9, 2], [34.8, 60.7, 2], [308.2, 435.8, 4], [425.0, 602.0, 2]], "BEB_cross_section_Å²": {"10 eV": 0.165, "12 eV": 0.746, "15 eV": 2.76, "20 eV": 6.34, "30 eV": 11.4, "50 eV": 15.3, "70 eV": 15.9, "100 eV": 15.2, "200 eV": 11.8, "500 eV": 6.77, "1000 eV": 4.07}, "its_peak": {"eV": 69, "Å²": 15.9}, "BEB_rate_coefficient_for_Maxwellian_electrons_m³_per_s": {"kT = 2 eV": {"value": 4.6e-16, "with_the_methods'_highest_and_lowest_ionisation_energies": [4.5e-16, 5e-16]}, "kT = 3 eV": {"value": 3.7e-15, "with_the_methods'_highest_and_lowest_ionisation_energies": [3.6e-15, 3.8e-15]}, "kT = 5 eV": {"value": 2.3e-14, "with_the_methods'_highest_and_lowest_ionisation_energies": [2.3e-14, 2.4e-14]}, "kT = 10 eV": {"value": 1.2e-13, "with_the_methods'_highest_and_lowest_ionisation_energies": [1.2e-13, 1.2e-13]}}, "on_G₀W₀'s_levels": {"G₀W₀_levels_[binding_eV,kinetic_eV,electrons,make-up]": [[9.3, 20.9, 2, "48% Cl 3p, 27% Ge 4s"], [10.5, 24.5, 2, "99% Cl 3p"], [10.8, 23.6, 2, "98% Cl 3p"], [11.2, 24.7, 2, "88% Cl 3p"], [11.7, 20.1, 2, "83% Cl 3p"], [12.4, 22.4, 2, "79% Cl 3p"], [13.8, 38.3, 4, "49% N 2p, 35% C 2p"], [14.6, 37.7, 2, "33% N 2p, 25% Cl 3p"], [17.0, 25.7, 2, "29% Ge 4s"], [17.1, 27.7, 4, "62% C 2p, 26% H 1s"], [18.5, 39.1, 2, "40% C 2p"], [23.5, 14.8, 2, "90% Cl 3s"], [24.3, 13.5, 2, "80% Cl 3s"], [26.0, 39.5, 2, "47% C 2s, 24% C 2p"], [29.9, 61.6, 2, "42% N 2s, 29% C 2s"], [282.0, 435.3, 4, "99% C 1s", "DFT's"], [393.6, 601.3, 2, "99% N 1s", "DFT's"]], "BEB_cross_section_Å²": {"10 eV": 0.135, "12 eV": 1.05, "15 eV": 3.46, "20 eV": 7.52, "30 eV": 13.0, "50 eV": 17.1, "70 eV": 17.6, "100 eV": 16.8, "200 eV": 12.9, "500 eV": 7.35, "1000 eV": 4.4}, "its_peak": {"eV": 66, "Å²": 17.7}, "BEB_rate_coefficient_for_Maxwellian_electrons_m³_per_s": {"kT = 2 eV": 5.7e-16, "kT = 3 eV": 4.5e-15, "kT = 5 eV": 2.7e-14, "kT = 10 eV": 1.3e-13}, "agreement": "Its first level, at 9.32 eV, is 1% above ωB97M-V's vertical ionisation energy. Its peak is 11% above that on Hartree–Fock's levels, and its rate at kT = 3 eV is 22% above theirs."}, "in_ωB97M-V": {"dipole_moment_D": 7.07, "mean_polarisability_Å³": 13.9}, "atoms_in_ωB97X-D3(BJ)_Å": "Ge 0.000 0.000 0.000; Cl 1.017 1.470 -1.305; Cl -0.159 1.233 1.830; C 4.591 -0.862 1.641; C 3.224 -0.778 1.144; N 2.152 -0.701 0.755; H 4.947 -1.889 1.565; H 4.616 -0.543 2.684; H 5.230 -0.208 1.046", "run_times": ["ωB97X-D3(BJ) relaxations of a neutral species, with its vibrations, and its single points in four functionals and with spin–orbit coupling, and its ions at that structure, its Hartree–Fock orbitals and its dipole in small fields, in PySCF (9 atoms): 599 s on 8 vCPUs (AMD EPYC).", "ωB97X-D3(BJ) single points of a neutral and its cation, with the neutral's Hartree–Fock orbitals and G0W0 levels, in PySCF (9 atoms): 138 s on 4 vCPUs (Intel Xeon)."]}